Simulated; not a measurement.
{"formula": "CuBS2", "space_group": "I-42d", "property": "band gap", "method": {"name": "HSE06, without phonons or spin–orbit coupling, but for the values that name the coupling", "program": "dft", "known_error": "In our tests on 80 compounds of Cu or Ag, HSE06 missed the measured gap by 0.35 eV on average, and was usually too narrow."}, "structure": {"cell": {"a": 4.988, "c": 9.041}, "sites": [["Cu", "4a", 0, 0, 0], ["B", "4b", 0, 0, 0.5], ["S", "8d", 0.303, 0.25, 0.125]], "relaxed_in": "r²SCAN", "starting_structure": "a calculated one from the Materials Project"}, "values": {"band_gap_eV": 2.76, "gap_type": "direct", "valence_top_at": "Γ", "conduction_bottom_at": "Γ", "least_direct_gap_eV": 2.76, "band_gap_with_spin_orbit_eV": 2.76}, "measured": ["The measured optical gap is 3.61 eV, at an unstated temperature, by diffuse reflectance, on a powder, taken here to be of the form with space group I-42d (Kajiki et al., Materials Letters, 2006).", "A measured optical gap includes the effect of vibrations, which usually narrow it, by as much as 1 eV in the widest gaps. The exciton's binding lowers it too, and only some calculations include that. It can lie above a calculated one where the gap is indirect or forbidden, or where it is read from a Tauc plot, which depends on the kind of transition that is assumed."], "ground_state": {"method": "r²SCAN", "program": "dft", "energy_above_hull_meV_per_atom": 0, "band_gap_eV": 1.95, "magnetic_order": "none"}, "notes_on_the_results": {"notes": ["Spin–orbit coupling doesn't change the gap in r²SCAN on this structure, and so is taken not to change HSE06's."]}, "run_times": {"this_property": ["HSE06 single point with band energies (8 atoms, 75 k-points, bands at 2 k-points): 13 s on 16 vCPUs (AMD EPYC).", "r²SCAN+SOC single point with band energies (8 atoms, 75 k-points, with a search for the band edges): 16 s on 16 vCPUs (AMD EPYC).", "Together these used 7.7 vCPU-minutes.", "Of these, the runs added for a study of the band edges with spin–orbit coupling used 4.3 vCPU-minutes."]}}